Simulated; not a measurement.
{"formula": "CsRb2Mn3Cl9", "space_group": "R-3m", "property": "orbital make-up of the electronic states", "method": {"name": "r²SCAN+U+rVV10 (U = 1.7 eV on Mn), with Löwdin's projections of the states", "program": "our DFT code", "known_error": "In our tests on eleven compounds of Cr to Ni, VASP's U, which acts on other orbitals than our DFT code's, gave the d states 1 to 9 points more of the valence edge, in one made the lowest empty state another band's, and moved the d states' centre up by up to 0.4 eV and the anion's p down by up to 0.6 in the five where those were compared, while another choice of orbitals often changes a share by 10 to 60% of itself."}, "notes": ["Our DFT code projects the states on free atoms' orbitals, made orthogonal by Löwdin's method, and our own script averages over energy, so counts and shares are approximate.", "A shell's centre is the mean energy of the middle 80% of its filled states, over all its element's atoms, and its marks are the means around their 10% and 90% points. Its count includes its share of the bonds, so a formally empty shell has one too.", "Energies are from the valence-band top, and states are counted down to −12 eV, or −17 for Cs 5p, Rb 4p and Cl 3p. A shell may have gaps between its marks, so its centre is a mean and needn't be a level. Weight in a distant band can pull a mark far out, and the centre too.", "The U lowers the filled states of the shell that it acts on and raises the empty ones, so these figures depend on its size.", "The shares of the highest filled and the lowest empty state are means over any states that are degenerate with them. Those within 0.3 eV can differ, since a flatter band nearby can outweigh that state.", "The rest of the states lies in shells that aren't named, such as most elements' outer s, or in no orbital, as between the atoms. Most metals' empty p shells aren't projected on, so their neighbours' counts and shares take in part of that weight.", "The empty d shell of Cs isn't projected on, so the other atoms' shares take in part of that weight.", "These states are calculated without spin–orbit coupling, which would split Cs 5p and Rb 4p.", "The remaining notes are on the crystal's structure and ground state.", "In our tests on five chlorides and bromides, the gap in r²SCAN with a U was up to 1.5 eV too narrow.", "r²SCAN+U+rVV10 can choose the wrong magnetic order, or give one to a crystal that really has none."], "structure": {"cell": {"a": 7.129, "c": 27.056}, "sites": [["Cs", "3a", 0, 0, 0], ["Rb", "6c", 0, 0, 0.2208], ["Mn", "3b", 0, 0, 0.5], ["Mn", "6c", 0, 0, 0.3856], ["Cl", "9e", 0.5, 0, 0], ["Cl", "18h", 0.1626, 0.8374, 0.5564]], "relaxed_in": "r²SCAN+U+rVV10 (U = 1.7 eV on Mn)", "starting_structure": "a calculated one, made by putting other elements into a structure from the Materials Project or the Crystallography Open Database and relaxing it with the learned potential PET-OMat"}, "values": {"filled_shells": {"Cs 5p": {"electrons_per_atom": 6.0, "centre_eV": -6.69, "lower_mark_eV": -6.8, "upper_mark_eV": -6.1}, "Rb 4p": {"electrons_per_atom": 6.0, "centre_eV": -9.54, "lower_mark_eV": -9.6, "upper_mark_eV": -9.5}, "Mn 3d": {"electrons_per_atom": 5.2, "centre_eV": -2.78, "lower_mark_eV": -4.1, "upper_mark_eV": -0.6}, "Cl 3p": {"electrons_per_atom": 5.7, "centre_eV": -2.28, "lower_mark_eV": -4.0, "upper_mark_eV": -1.0}}, "shares_within_0.3_eV_of_the_valence_band_top_percent": {"Cl 3p": 62, "Mn 3d": 36, "the rest": 2}, "shares_within_0.3_eV_of_the_conduction_band_bottom_percent": {"Mn 3d": 90, "Cl 3p": 3, "the rest": 7}, "shares_of_the_highest_filled_state_percent": {"Cl 3p": 65, "Mn 3d": 34, "the rest": 1}, "shares_of_the_lowest_empty_state_percent": {"Mn 3d": 86, "Cl 3p": 3, "the rest": 11}}, "ground_state": {"method": "r²SCAN+U+rVV10", "program": "our DFT code", "energy_above_hull_meV_per_atom": 4, "magnetic_order": "antiferromagnetic"}, "notes_on_the_results": {"notes": ["The highest energy at which Cs 5p holds most of the states is −6.57 eV, and the next band begins 1.55 eV above that. The highest energy at which Rb 4p holds most of the states is −9.47 eV, and the next band begins 2.65 eV above that."]}, "run_times": {"this_property": ["Our DFT code, r²SCAN+U+rVV10 single point with density of states (30 atoms, 4×4×4 k-mesh, 9×9×9 k-mesh for the density of states, spin-polarised): 4.7 min on 16 vCPUs (AMD EPYC)."]}}